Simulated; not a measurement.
{"formula": "La2Bi4O9", "space_group": "C2", "property": "surface energy and band edges", "of": {"face": "(1 1 -1)", "terminations": ["half a plane of O, with 2 O at 0.96 Å beneath it as cut", "half a plane of O, with O at 0.37 Å and O at 0.49 Å beneath it as cut"]}, "method": {"name": "r²SCAN on a slab", "program": "dft"}, "notes": ["The cut leaves half of one plane on each side, and a face that ends in a whole plane can have very different values.", "The slab's two sides differ, so its energy and stress are their means, and any pair of numbers is in the order of the terminations.", "The slab is bare and stoichiometric. A learned potential (PET-OMat) chose its cut.", "The values leave out spin–orbit coupling.", "The remaining notes are on the crystal's structure and ground state.", "The gap in r²SCAN is typically 20 to 30% too narrow, by our tests."], "caution": "Some of these results are doubtful; see the notes after them.", "values": {"mean_surface_energy_J_per_m2": null, "ionisation_energy_eV": null, "electron_affinity_eV": null}, "structure": {"cell": {"a": 18.259, "b": 4.041, "c": 6.92, "beta": 97.52}, "sites": [["La", "4c", 0.2437, 0, 0.751], ["Bi", "4c", 0.0774, 0.5328, 0.8745], ["Bi", "4c", 0.0857, 0.997, 0.347], ["O", "2a", 0, 0.9271, 0], ["O", "4c", 0.1024, 0.9452, 0.6813], ["O", "4c", 0.1066, 0.5106, 0.2102], ["O", "4c", 0.1959, 0.4992, 0.9106], ["O", "4c", 0.2016, 0.0071, 0.3874]], "relaxed_in": "r²SCAN", "starting_structure": "a calculated one from the Alexandria database", "slab": {"atoms": 150, "thickness_A": 17.3, "surface_cell": {"a": 9.35, "b": 16.03, "gamma": 77.3}}}, "ground_state": {"method": "r²SCAN", "program": "dft", "energy_above_hull_meV_per_atom": 58, "magnetic_order": "none"}, "notes_on_the_results": {"notes": ["As cut, the slab has an electric field inside, from a polar cut or from charge that passes between its sides, and it wasn't relaxed. Another termination of this face needn't have one. Such a field tilts a slab's levels, and makes its energy depend on its thickness. So its figures are unreliable, and none is given as a value.", "The cut breaks 6.8 Bi–O (2.22 to 2.70 Å) and 5.5 La–O (2.48 to 2.52 Å) bonds per nm², besides 2.7 Bi–O (2.79 to 3.01 Å) contacts, for the two new faces together."], "on_the_method": {"known_error": "None applies, since it gives no value."}}, "run_times": {"this_property": ["The learned potential PET-OMat, first guess at the structure, which DFT may not use (15 atoms): 10 s on 4 vCPUs (AMD EPYC).", "The learned potential PET-OMat, screening and relaxations of candidate slabs, 6 runs (at most 128 atoms): from 2.1 min (1 face) to 9.0 min (16 faces) on 16 vCPUs, summing to 24 min.", "r²SCAN single point, 21 runs: from 19 s (30 atoms, 42 k-points) to 16 min (150 atoms, 24 k-points, cell with vacuum) on 16 vCPUs, summing to 73 min.", "r²SCAN single point, 8 runs: from 23 s (15 atoms, 50 k-points) to 67 s (30 atoms, 10 k-points, cell with vacuum) on 4 vCPUs (AMD EPYC), summing to 4.5 min.", "r²SCAN single point (180 atoms, 20 k-points, cell with vacuum): 11 min on 32 vCPUs (AMD EPYC).", "r²SCAN relaxation in a fixed cell, 3 runs (cell with vacuum): from 27 s (30 atoms, 8 k-points, 6 steps) to 3.1 min (120 atoms, 4 k-points, 8 steps) on 16 vCPUs (AMD EPYC), summing to 4.2 min.", "r²SCAN single point with band energies (45 atoms, 10 k-points, bands at 24 k-points, cell with vacuum): 75 s on 16 vCPUs (AMD EPYC).", "r²SCAN single point with band energies, 2 runs (15 atoms, bands at 1 k-point): 13 s (30 k-points) and 16 s (48 k-points) on 4 vCPUs (AMD EPYC).", "HSE06 single point with band energies (15 atoms, 48 k-points, bands at 1 k-point): 82 s on 16 vCPUs (Intel Xeon).", "HSE06 single point (30 atoms, 3 k-points, cell with vacuum): 3.1 min on 16 vCPUs (AMD EPYC).", "Together these used 35 vCPU-hours.", "These runs were for 8 cuts of its faces together."]}}